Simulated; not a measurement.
{"formula": "CuInTiTe3", "space_group": "Cmcm", "property": "magnetic moments under pressure", "method": {"name": "r²SCAN+rVV10, from cells of slightly less and more volume with the shape and atoms relaxed, at 0 K", "program": "dft", "known_error": "In our tests of r²SCAN on three strongly magnetic metals, the net moment's fall with pressure was within 12% of the measured one in two of them, but three times too small in YFe₂, and in 29 crystals whose d ln m/d ln V was 1 or more, another meta-GGA found no magnetic order in half, and typically differed by a factor of two in the rest."}, "notes": ["The values leave out spin–orbit coupling."], "caution": "Some of these results are doubtful; see the notes after them.", "values": {"log_moment_slope_with_log_volume": null, "hydrostatic_bulk_modulus_GPa": 37.0}, "structure": {"cell": {"a": 3.95, "b": 14.691, "c": 10.45}, "sites": [["Cu", "4c", 0, 0.4661, 0.25], ["In", "4c", 0, 0.7582, 0.25], ["Ti", "4a", 0, 0, 0], ["Te", "4c", 0, 0.0763, 0.25], ["Te", "8f", 0, 0.3673, 0.0498]], "relaxed_in": "r²SCAN+rVV10", "starting_structure": "a calculated one from the Open Quantum Materials Database"}, "ground_state": {"method": "r²SCAN+rVV10", "program": "dft", "energy_above_hull_meV_per_atom": 83, "magnetic_order": "antiferromagnetic", "kind_of_order_is_decided_in_this_method": false}, "notes_on_the_results": {"notes": ["With 2% less and more volume (steps of 0.02 in ln V), and the shape and atoms relaxed, in the same magnetic order, the pressure changes by +0.79 and −0.69 GPa, which is a bulk modulus of 37.0 GPa. Each 1% of volume changes a by 0.21%, b by 0.54% and c by 0.25%.", "The integral of the spin density's size, which is 0.05 μB per atom, changes by −2.34% when squeezed and by +1.14% when stretched. Those make no single slope, as where the spin state changes. The squeezed side alone gives a d ln m/d ln V of 1.17 and the stretched side 0.57, and neither counts as a result.", "The remaining notes are on the crystal's structure and ground state.", "The magnetic order is undecided, since the lowest states are too close to rank with confidence. Only some starts reach its moments, and DFT often gives such a metal moments that the real one lacks, so this one's may not be real."]}, "run_times": {"this_property": ["r²SCAN+rVV10 relaxation in a fixed cell, 8 runs (12 atoms, 320 k-points, spin-polarised): from 39 s (1 step) to 2.0 min (4 steps) on 16 vCPUs (Intel Xeon), summing to 11 min."]}}